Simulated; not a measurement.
{"material": "amorphous Al₄₂Si₃₆Hf₂₂ oxynitride with 21% N", "nominal_atomic_percent": {"Al": 16.03, "Hf": 8.4, "N": 12.98, "O": 48.85, "Si": 13.74}, "how_its_cells_were_made": "The learned potential PET-MAD-S 1.6 cooled 6 melts of about 100 atoms (starting temperature 3800 to 4500 K) at 83 to 98 K/ps, with its pressure corrected to DFT's, to 45% of their starting temperature, and then to 300 K in a few ps. VASP, in r²SCAN+rVV10 without spin, then relaxed each glass's atoms and volume at 0 K. Springs kept the hot anions from pairing. So fast a quench leaves more disorder than a real glass has, and the composition may really crystallise or unmix.", "cell": "Number 5 of 6. One cell's values scatter about the glass's.", "atoms_in_the_cell": {"Al": 16, "Hf": 8, "N": 12, "O": 48, "Si": 13}, "structure": {"method": "A learned potential's quench, last relaxed in r²SCAN+rVV10 by our DFT code.", "cubic_cell_side_angstrom": 10.507, "positions_angstrom": {"Al": [[8.79, 9.71, 6.01], [5.7, 10.36, 7.73], [2.82, 9.18, 8.02], [6.13, 1.75, 5.94], [8.19, 1.26, 1.81], [5.21, 7.89, 9.59], [9.04, 1.87, 5.63], [3.96, 4.1, 0.95], [4.98, 1.4, 2.02], [1.37, 0.14, 6.3], [3.45, 10.14, 0.47], [0.72, 10.46, 9.25], [7.31, 3.35, 3.42], [3.3, 6.25, 5.18], [10.21, 3.97, 2.08], [1.17, 3.11, 5.46]], "Hf": [[5.84, 8.85, 1.99], [7.33, 3.6, 0.44], [4.01, 9.69, 4.83], [8.66, 8.91, 9.06], [1.93, 3.03, 8.58], [0.74, 0.98, 3.49], [0.62, 5.89, 9.79], [8.06, 1.54, 8.55]], "N": [[1.57, 7.36, 0.44], [4.76, 10.3, 2.89], [9.44, 7.28, 10.51], [7.87, 7.52, 2.43], [3.5, 2.1, 8.58], [8.6, 3.19, 2.13], [5.35, 3.41, 10.46], [4.26, 8.42, 0.61], [1.8, 9.88, 4.36], [10.48, 8.49, 2.56], [6.01, 1.73, 8.03], [8.59, 8.22, 7.13]], "O": [[8.39, 9.23, 4.4], [1.32, 2.03, 6.83], [1.05, 4.78, 5.71], [7.95, 5.46, 7.09], [3.51, 4.87, 4.13], [7.36, 5.53, 0.63], [2.53, 3.24, 0.34], [5.44, 7.32, 3.13], [7.05, 6.95, 5.14], [3.6, 5.47, 6.7], [6.57, 2.01, 2.36], [2.7, 7.98, 2.67], [1.48, 7.03, 4.61], [6.9, 7.96, 10.35], [4.68, 9.1, 8.38], [0.73, 2.49, 2.03], [9.54, 6.46, 5.26], [3.1, 10.28, 6.59], [10.19, 0.33, 5.56], [10.26, 5.02, 8.21], [3.95, 7.85, 5.27], [3.64, 5.76, 1.26], [2.36, 2.44, 4.32], [7.5, 2.52, 4.95], [4.11, 2.96, 2.45], [2.38, 5.05, 8.97], [9.12, 2.91, 7.08], [4.76, 0.88, 0.24], [0.07, 4.54, 0.47], [7.98, 1.58, 0.06], [5.58, 0.01, 5.94], [10.38, 9.56, 0.02], [4.9, 2.61, 4.98], [2.48, 7.45, 8.09], [7.09, 10.05, 8.8], [10.3, 2.54, 4.53], [9.52, 0.43, 2.75], [0.86, 1.68, 9.87], [2.44, 10.0, 9.59], [1.02, 9.63, 7.68], [8.08, 3.68, 9.08], [4.75, 6.36, 8.97], [0.16, 5.18, 3.22], [7.68, 9.93, 1.83], [9.53, 0.18, 8.57], [6.74, 4.98, 3.42], [2.26, 0.65, 1.48], [7.93, 0.7, 6.5]], "Si": [[0.36, 5.8, 4.67], [7.95, 6.98, 0.78], [0.18, 8.19, 0.86], [8.86, 4.36, 7.82], [6.83, 6.58, 3.57], [8.28, 6.82, 6.21], [8.8, 9.12, 2.87], [3.77, 3.29, 4.06], [1.64, 2.0, 0.79], [3.07, 7.27, 1.23], [3.39, 6.11, 8.14], [4.93, 2.15, 9.38], [1.42, 8.4, 3.57]]}}, "density": {"method": "The volume that VASP's r²SCAN+rVV10 gave after the learned potential's quench.", "known_error": "It was 4% from the measured density (root mean square) in 45 oxide glasses and dense films.", "g_per_cm3": 4.52}, "thermal_conductivity": {"method": "Calculated by the harmonic theory of Allen and Feldman, in r²SCAN+rVV10 without spin, by our plane-wave PAW DFT code. That relaxed the cell's atoms again at its volume, to 0.003 eV/Å, and found its force constants by perturbation theory, at 500 eV and Γ. They were interpolated to 4×4×4 wavevectors, with the long-ranged forces of the Born charges. A mode's diffusivity sums its couplings to the others by the heat flux, and we gave that sum's delta function a Gaussian's standard deviation of 1.5 meV, which is four spacings of the lower half of the modes. The modes have Bose–Einstein statistics, and the structure is frozen at every temperature. Anharmonicity, the long free paths of sound waves, any electrons' heat and a film's interfaces are left out.", "known_error": "It usually reads low, and it failed its check on films. For about 55 bulk oxide glasses at room temperature, it gave a median 0.8 of the measured value, and 0.65 to 1.1 for eight in ten. About a quarter of those were measured as diffusivities, which we multiplied by our own heat capacities. For 19 oxide and nitride films the median was 0.8 too, but that range was 0.5 to 1.6, and it predicted the changes between one laboratory's films no better than assuming none. In–Zn and In–Ga–Zn oxides read 0.45 to 0.75, and no oxide of Hf or Zr could be checked. Other temperatures are nearly unchecked, and the cold values can be much lower still, as Si₃N₄'s was at 100 K.", "at_300_k_w_per_m_k": 0.899, "along_x_y_and_z_at_300_k_w_per_m_k": [0.902, 0.951, 0.843], "by_temperature_w_per_m_k": {"100 K": 0.387, "150 K": 0.571, "200 K": 0.712, "250 K": 0.819, "300 K": 0.899, "400 K": 1.0, "500 K": 1.07, "600 K": 1.11}}, "dielectric_response": {"method": "Perturbation theory in r²SCAN+rVV10 by our DFT code, on a shifted 2×2×2 mesh, with the ions' part from the harmonic modes at Γ. One soft mode can dominate that part in a cell.", "known_error": "These weren't themselves checked against measurements. In 356 oxide cells both constants were a median 2% above those of a method in VASP, whose static constant erred by about 25% against measured oxides. That one was 1.6 to 1.8 times too high for five of nine films with much La or Zr, and only 0.4 to 0.6 of the four highest measured constants, those of Nb₂O₅, SrTa₂O₆, LaLuO₃ and a bismuth borate.", "electronic_dielectric_constant": 3.31, "static_dielectric_constant": 9.12, "mean_born_charges_e": {"Al": 2.85, "Hf": 4.23, "N": -2.39, "O": -1.96, "Si": 3.34}}, "run_times": ["r²SCAN+rVV10 relaxation, perturbation theory with a field and Allen–Feldman sums in our DFT code (97 atoms): 457 s on 16 vCPUs (AMD EPYC)."]}